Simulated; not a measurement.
{"formula": "Ba(N3)Cl", "space_group": "P2_1/m", "property": "Bader charges", "method": {"name": "r²SCAN, with Bader's analysis of the density", "program": "our DFT code", "known_error": "In our tests on over 100 crystals, our DFT code's and VASP's mean charges of an element differed by 0.01 e in the median, and by about 0.3 e at most, in perchlorates, where our DFT code's match a calculation with all the electrons."}, "notes": ["Sites are numbered by element in the order of the structure's list, and are given only where an element's atoms differ by 0.05 e or more.", "A Bader charge is not an oxidation state: in a salt it's usually smaller, and in an alloy it also counts how the atoms share the space.", "Our own script averages the atoms' charges, and gives any maximum of the density on a bond between two like atoms of a non-metal or metalloid to those atoms.", "The remaining notes are on the crystal's structure and ground state.", "r²SCAN makes azides too stable beside N₂. So an azide can seem stable though the real one would release energy by giving off N₂.", "The gap in r²SCAN is typically 20 to 30% too narrow, by our tests."], "structure": {"cell": {"a": 5.6, "b": 4.519, "c": 7.838, "beta": 101.45}, "sites": [["Ba", "2e", 0.1842, 0.25, 0.2625], ["N", "2e", 0.1388, 0.25, 0.8788], ["N", "2e", 0.3457, 0.25, 0.8669], ["N", "2e", 0.5507, 0.25, 0.8572], ["Cl", "2e", 0.7373, 0.25, 0.4467]], "relaxed_in": "r²SCAN", "starting_structure": "a calculated one from the Materials Project"}, "values": {"mean_charges_e": {"Ba": 1.64, "N": -0.28, "Cl": -0.8}, "charges_of_unlike_sites_e": {"N1": -0.36, "N2": -0.22, "N3": -0.26}, "mean_basin_volumes_Å3": {"Ba": 25.2, "N": 14.0, "Cl": 30.2}}, "ground_state": {"method": "r²SCAN", "program": "our DFT code", "energy_above_hull_meV_per_atom": 20, "magnetic_order": "none"}, "run_times": {"this_property": ["Our DFT code, r²SCAN single point with Bader charges (10 atoms, 192 k-points): 17 s on 4 vCPUs (AMD EPYC)."]}}